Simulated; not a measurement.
{"formula": "Tb2RuB6", "space_group": "Pbam", "property": "relaxed structure and formation energy", "method": {"name": "r²SCAN", "program": "our DFT code", "known_error": "On compounds of trivalent lanthanides with 4f in the core in our tests, it missed measured volumes by 1.5% and five formation enthalpies by 0.1 eV per atom on average. Its competing phases and elements may have used any of our builds. Put on one zero, their energies agreed within 0.13 meV per atom in nine of ten, but about one magnetic run in fifty ended in another state."}, "notes": ["A learned potential took the relaxation's first steps, and DFT finished it. No distortion of lower symmetry was looked for, except any that an order of spins or orbitals brings, so the crystal may be unstable against one.", "The hull is built from a list of measured and predicted phases of these elements, in the same method. Most of those were relaxed by a learned potential and then loosely by DFT, which in a few left the potential's cell as it was.", "The states at the Fermi level are averaged over about 0.1 eV.", "A label such as Tb1 counts that element's sites, in the structure's order.", "Our list of phases has no other structure of this formula, so none was compared.", "Tb is calculated as trivalent, with its 4f electrons held in the core, so their moment and levels are left out. Its PAW file is pslibrary's, regenerated with an added f projector that was set by agreement with VASP.", "Holding 4f in the core leaves false steps in formation energy from one lanthanide to the next. The energy above the hull mostly cancels these steps. A frozen 4f shell overstates the lanthanides' contraction."], "values": {"formation_energy_eV_per_atom": -0.73, "energy_above_hull_meV_per_atom": 0, "band_gap_eV": 0.0, "states_at_fermi_level_per_eV_per_atom": 0.08, "unenhanced_sommerfeld_coefficient_mJ_per_K2_per_mol_of_atoms": 0.2, "density_g_per_cm3": 8.27, "volume_Å3_per_atom": 10.79, "magnetic_order_without_4f_moments": "none", "dimensions_of_bonding": 3, "is_polar": false, "nearest_neighbours_Å": {"B–B": 1.72, "Ru–B": 2.35, "Tb–B": 2.61}, "neighbours": {"Tb1": "12 B at 2.61 to 2.65 Å, 2 Ru at 2.86 and 2.87 Å and 6 Tb at 3.11 to 3.68 Å", "Tb2": "14 B at 2.73 to 2.81 Å, 3 Ru (2 at 3.07 and 1 at 3.20 Å) and 5 Tb at 3.47 to 3.68 Å", "Ru": "10 B at 2.35 to 2.41 Å and 5 Tb at 2.86 to 3.20 Å", "B1, B2, B5 and B6": "3 B at 1.72 to 1.89 Å, 2 Ru at 2.35 to 2.39 Å and 4 Tb at 2.62 to 2.81 Å", "B3": "2 B at 1.79 and 1.82 Å (129° apart) and 6 Tb (2 at 2.64, 2 at 2.65 and 2 at 2.74 Å)", "B4": "3 B (1 at 1.72 and 2 at 1.79 Å), 2 Ru at 2.41 Å and 4 Tb (2 at 2.61 and 2 at 2.79 Å)"}, "shortest_distances_of_other_pairs_Å": {"Ru–Ru": 3.68}, "lowest_mixture_of_other_formulas": [{"formula": "Tb3RuB7", "space_group": "Cmcm", "share_of_atoms": 0.489, "formation_energy_eV_per_atom": -0.691, "structure_is_by_analogy": true}, {"formula": "TbRuB4", "space_group": "Pbam", "share_of_atoms": 0.4, "formation_energy_eV_per_atom": -0.693, "structure_is_from": "the Materials Project"}, {"formula": "TbB4", "space_group": "P4/mbm", "share_of_atoms": 0.111, "formation_energy_eV_per_atom": -0.677, "structure_is_from": "the Materials Project"}], "energy_above_that_mixture_meV_per_atom": -40}, "structure": {"cell": {"a": 9.169, "b": 11.527, "c": 3.676}, "sites": [["Tb", "4g", 0.056, 0.1272, 0], ["Tb", "4g", 0.1766, 0.4138, 0], ["Ru", "4g", 0.1379, 0.6786, 0], ["B", "4h", 0.0152, 0.2871, 0.5], ["B", "4h", 0.054, 0.5677, 0.5], ["B", "4h", 0.1129, 0.9687, 0.5], ["B", "4h", 0.1327, 0.814, 0.5], ["B", "4h", 0.2099, 0.2328, 0.5], ["B", "4h", 0.2468, 0.5802, 0.5]], "relaxed_in": "r²SCAN", "before_relaxation": {"source": "a calculated one from the Materials Project", "space_group": "Pbam", "cell": {"a": 9.169, "b": 11.529, "c": 3.679}, "sites": [["Tb", "4g", 0.0561, 0.1274, 0], ["Tb", "4g", 0.1768, 0.414, 0], ["Ru", "4g", 0.1378, 0.6786, 0], ["B", "4h", 0.0152, 0.2872, 0.5], ["B", "4h", 0.0541, 0.5676, 0.5], ["B", "4h", 0.112, 0.969, 0.5], ["B", "4h", 0.1325, 0.8141, 0.5], ["B", "4h", 0.2099, 0.233, 0.5], ["B", "4h", 0.247, 0.5803, 0.5]]}}, "notes_on_the_results": {"notes": ["The formation energy is relative to hcp Tb (taken without spin, though weak 5d moments would lower that metal by about 20 meV per atom in r²SCAN with 4f frozen), hcp Ru and α-rhombohedral B.", "The relaxed crystal is itself among the listed phases, one from the Materials Project, and the Materials Project or the COD lists a sample in its space group.", "No lower state came from starting with parallel spins."]}, "run_times": {"relaxation_and_ground_state": ["The learned potential PET-OMat, first guess at the structure, which DFT may not use (36 atoms): 8 s on 4 vCPUs (AMD EPYC).", "Our DFT code, r²SCAN single point, 5 runs (36 atoms): from 8 s (84 k-points, light settings) to 19 s (240 k-points) on 16 vCPUs (AMD EPYC), summing to 78 s.", "Our DFT code, r²SCAN relaxation (36 atoms, 108 k-points, 5 steps): 21 s on 16 vCPUs (AMD EPYC).", "Our DFT code, r²SCAN single point with band energies (36 atoms, 144 k-points, bands at 132 k-points): 29 s on 16 vCPUs (AMD EPYC).", "Together these used 35 vCPU-minutes."]}}